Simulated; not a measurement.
{"formula": "HfPtGe", "space_group": "Pnma", "property": "Seebeck coefficient against doping and temperature", "of": {"carriers": "holes"}, "method": {"name": "Boltzmann equation at a constant relaxation time, on r²SCAN's bands with spin–orbit coupling", "program": "The DFT code and BoltzTraP2 26.3.1", "known_error": "In our tests on six undoped semimetals at 300 K, it had the wrong sign in four, and missed the measured coefficients by 9 to 177 μV/K. In later tests with the DFT code on ScAs and WSi₂, whose bands overlap by over 1 eV, it had the right signs, and missed their small coefficients by up to 7 μV/K. Our only test on a doped crystal whose bands overlap by over 0.1 eV in r²SCAN was Cu₃SbSe₄, which is really a semiconductor, and there it missed measured coefficients by up to 340 μV/K."}, "notes": ["BoltzTraP2 interpolated the bands from 665 k-points that symmetry leaves distinct, and misses further points near the edges by about 2 meV.", "Each mass is that of one parabolic band with as many holes and the same conductivity or Seebeck coefficient. Those are of the holes alone, and count the undoped crystal's own among them.", "The values without an axis are for grains of all orientations side by side.", "While one sign of carrier conducts, the coefficient depends on how the relaxation time changes with energy, and not on its length. The second set of values has scattering in proportion to the density of states, which in doped crystals missed measurements by more, nearly always falling short, and sometimes had the wrong sign. Among undoped semimetals it had the measured sign in CoSi, NbP, NbAs, TaAs and ScAs, but on r²SCAN's bands not in Fe₂VAl.", "Doping only moves the Fermi level in the static crystal's bands, which is crude at 10²¹ per cm³. Phonon drag and polarons are left out, and whether the crystal can be so doped or so heated isn't calculated.", "The remaining notes are on the crystal's structure and ground state.", "A real form can lie above another if it is made at high pressure or temperature. DFT can also misrank two forms, as r²SCAN puts rutile above anatase, and hcp Co above bcc."], "caution": "Some of these results are doubtful; see the notes after them.", "structure": {"cell": {"a": 6.632, "b": 3.964, "c": 7.665}, "sites": [["Hf", "4c", 0.0288, 0.25, 0.183], ["Pt", "4c", 0.1438, 0.25, 0.5651], ["Ge", "4c", 0.2507, 0.25, 0.8789]], "relaxed_in": "r²SCAN", "starting_structure": "a calculated one from the Materials Project"}, "values": {"net_doping_per_cm3": [1e+18, 1e+19, 1e+20, 1e+21], "seebeck_coefficient_microvolt_per_K": {"300 K": [-17, -14, 21, 54], "600 K": [-17, -15, 11, 78], "900 K": [-23, -21, -7, 74]}, "seebeck_coefficient_with_scattering_by_density_of_states_microvolt_per_K": {"300 K": [-16, -16, -17, -18], "600 K": [-33, -34, -36, -39], "900 K": [-38, -38, -40, -46]}, "seebeck_coefficient_by_axis_microvolt_per_K": {"a": {"300 K": [24, 25, 37, 52], "600 K": [50, 52, 66, 78], "900 K": [46, 47, 59, 86]}, "b": {"300 K": [-39, -38, -10, 56], "600 K": [-48, -47, -28, 78], "900 K": [-47, -46, -34, 68]}, "c": {"300 K": [-32, -25, 56, 56], "600 K": [-33, -29, 11, 79], "900 K": [-45, -44, -26, 67]}}, "conductivity_over_relaxation_time_1e18_per_ohm_m_s": {"300 K": [13, 13, 13, 36], "600 K": [18, 18, 18, 32], "900 K": [24, 24, 24, 31]}, "conductivity_over_relaxation_time_by_axis_1e18_per_ohm_m_s": {"a": {"300 K": [13, 13, 15, 41], "600 K": [15, 15, 16, 35], "900 K": [18, 18, 19, 32]}, "b": {"300 K": [19, 19, 16, 32], "600 K": [26, 26, 24, 33], "900 K": [34, 34, 33, 36]}, "c": {"300 K": [7.0, 6.9, 7.3, 35], "600 K": [13, 13, 13, 28], "900 K": [21, 20, 20, 26]}}, "undoped_seebeck_coefficient_microvolt_per_K": {"300 K": -18, "600 K": -18, "900 K": -23}, "undoped_seebeck_coefficient_with_scattering_by_density_of_states_microvolt_per_K": {"300 K": -16, "600 K": -33, "900 K": -38}, "undoped_seebeck_coefficient_by_axis_microvolt_per_K": {"a": {"300 K": 24, "600 K": 50, "900 K": 46}, "b": {"300 K": -40, "600 K": -48, "900 K": -47}, "c": {"300 K": -33, "600 K": -33, "900 K": -45}}, "undoped_conductivity_over_relaxation_time_1e18_per_ohm_m_s": {"300 K": 13, "600 K": 18, "900 K": 24}, "undoped_conductivity_over_relaxation_time_by_axis_1e18_per_ohm_m_s": {"a": {"300 K": 13, "600 K": 15, "900 K": 18}, "b": {"300 K": 19, "600 K": 26, "900 K": 34}, "c": {"300 K": 7.0, "600 K": 13, "900 K": 21}}, "undoped_carriers_of_each_sign_per_cm3": {"300 K": 6.7e+19, "600 K": 1.3e+20, "900 K": 2.6e+20}, "fermi_level_below_the_valence_band_top_eV": {"300 K": [0.15, 0.15, 0.19, 0.32], "600 K": [0.14, 0.14, 0.16, 0.29], "900 K": [0.12, 0.12, 0.14, 0.27]}, "conductivity_mass_in_electron_masses": {"300 K": [0.28, 0.29, 0.36, 0.78], "600 K": [0.47, 0.48, 0.53, 0.92], "900 K": [0.74, 0.74, 0.78, 1.1]}, "seebeck_mass_in_electron_masses": {"300 K": [0.47, 0.48, 0.67, 1.9], "600 K": [0.86, 0.87, 1.0, 1.6], "900 K": [1.2, 1.2, 1.3, 1.6]}, "highest_power_factor_over_relaxation_time_1e10_W_per_m_K2_s": {"300 K": 13, "600 K": 20, "900 K": 17}, "doping_at_that_power_factor_per_cm3": {"300 K": 7e+20, "600 K": 1e+21, "900 K": 1e+21}, "seebeck_coefficient_at_that_power_factor_microvolt_per_K": {"300 K": 68, "600 K": 78, "900 K": 74}, "overlap_of_these_bands_eV": 0.22}, "ground_state": {"method": "r²SCAN", "program": "dft", "energy_above_hull_meV_per_atom": 108, "magnetic_order": "none"}, "notes_on_the_results": {"notes": ["The undoped crystal's own electrons and holes change the coefficient by 10 μV/K or more up to 10²⁰ per cm³ at 300 K, up to 10²¹ at 600 K and up to 10²¹ at 900 K, and the second set's often at heavier doping and lower temperature too. Those values, of which some even have their sign reversed, hang on the overlap, and on giving electrons and holes the same relaxation time. HSE06 gives these bands no gap.", "The bands have an overlap of 0.22 eV, against an overlap of 0.30 eV without spin–orbit coupling. A narrow gap or an overlap can change much with the method, and these results with it.", "Within 0.3 eV of their top, the valence bands have maxima at a point near k = (0.4, 0, 0) (2 valleys), at a point near k = (0, 0, 0.35) (2 valleys, 0.14 eV lower) and at a point near k = (0.35, 0.14, 0.31) (8 valleys, 0.26 eV lower). Here k is in the reciprocal axes of the conventional cell. Valleys with a barrier of under 15 meV between them count as one.", "If the real crystal has a gap, even HSE06 may leave it too narrow or closed, since the structure was relaxed without one, which can move the bonds that set it.", "The undoped values hang on the overlap, and the coefficient above all on the assumption that electrons and holes have the same relaxation time.", "The highest power factor is sought among the dopings of 10¹⁷ to 10²¹ per cm³ that give the coefficient the carriers' own sign, and leave the Fermi level within 0.5 eV of the overlap. At 600 and 900 K it is still rising at one of those limits. At 300, 600 and 900 K its coefficient is under 100 μV/K in size, so the carriers' own conduction of heat would leave a poor thermoelectric.", "The remaining notes are on the crystal's structure and ground state.", "The crystal lies 108 meV per atom above another structure of this formula, one built by analogy with a form of TiPtGe, in space group F-43m."]}, "run_times": {"this_property": ["r²SCAN+SOC single point with band energies, 6 runs (12 atoms, 270 k-points): from 35 s (bands at 45 k-points) to 71 s (bands at 126 k-points) on 16 vCPUs (AMD EPYC), summing to 5.7 min.", "BoltzTraP2, band interpolation and Boltzmann transport (12 atoms, 10 bands, 665 irreducible k-points): 24 s on 4 vCPUs (Intel Xeon).", "BoltzTraP2, band interpolation and search for valleys (12 atoms, 10 bands, 665 irreducible k-points): 21 s on 4 vCPUs (Intel Xeon).", "Together these used 94 vCPU-minutes."]}}